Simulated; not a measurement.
{"formula": "UO2(SeO3)", "space_group": "P2_1/m", "property": "surface energy and band edges", "of": {"face": "(1 0 -1)", "termination": "2 O, with O2Se at 0.28 Å beneath it as cut"}, "method": {"name": "r²SCAN+rVV10 on a slab, with HSE06 for the band edges that are marked so", "program": "dft", "known_error": "In our tests on ten faces, ionisation energies were on average 0.4 eV off in HSE06 and 0.8 in r²SCAN, and up to 1.1 and 1.7 too low (MgO), and seven faces' affinities 0.3 and 0.4 eV off on average, and up to 0.9 and 1.2; the surface energy is untested."}, "notes": ["The band edges are the crystal's own, and leave out the face's states in the gap.", "Layers, chains or molecules can stay where the learned potential left them, with forces under the limit, so the outer atoms' moves are unsure.", "The cut breaks 6.5 U–O (2.48 Å) and 3.3 Se–O (1.72 Å) bonds per nm², for the two new faces together.", "The slab is bare and stoichiometric. A learned potential (PET-OMat) chose its cut and starting positions, from which r²SCAN+rVV10 relaxed it, with its middle held. A reconstruction may have been missed.", "The remaining notes are on the crystal's structure and ground state.", "Where empty 5f levels set the gap, that in r²SCAN+rVV10 can be far narrower than a hybrid functional's, and we haven't tested it against measurement.", "With spin–orbit coupling a gap in r²SCAN+rVV10 is usually too narrow, so it needn't be nearer the real one than the gap without."], "caution": "Some of these results are doubtful; see the notes after them.", "structure": {"cell": {"a": 4.231, "b": 9.284, "c": 5.282, "beta": 93.17}, "sites": [["U", "2a", 0, 0, 0], ["Se", "2e", 0.3944, 0.25, 0.6739], ["O", "2e", 0.0191, 0.25, 0.782], ["O", "4f", 0.0159, 0.0961, 0.29], ["O", "4f", 0.4991, 0.6041, 0.1406]], "relaxed_in": "r²SCAN+rVV10", "starting_structure": "a measured one from the Crystallography Open Database", "slab": {"atoms": 84, "thickness_A": 20.3, "surface_cell": {"a": 6.58, "b": 9.28, "gamma": 90.0}}}, "values": {"surface_energy_J_per_m2": null, "ionisation_energy_eV": 8.27, "electron_affinity_eV": 5.87, "ionisation_energy_hse06_eV": 9.12, "electron_affinity_hse06_eV": 4.99, "gap_at_face_eV": 1.7, "filled_surface_states_above_valence_top_eV": 0.7, "tensile_surface_stress_averaged_over_directions_N_per_m": 0.5, "outer_atoms_move_out_from_slab_middle_A": {"O": -0.01}}, "ground_state": {"method": "r²SCAN+rVV10", "program": "dft", "energy_above_hull_meV_per_atom": 0, "magnetic_order": "none"}, "notes_on_the_results": {"notes": ["Relaxed in a learned potential, the crystal would itself distort in this face's cell. That may have lowered the surface energy by up to 0.15 J/m², so it isn't given as a value. The slab's free planes may have distorted too, so its other values are less sure.", "The band edges in HSE06 rest on its gap for the crystal, of 4.13 eV. Spin–orbit coupling, which is left out, may narrow this gap, as it does those of UO₃'s forms by 0.4 to 1.0 eV (Wei et al., 2025). Without it, HSE06's gaps for four of those are 0.3 to 1.3 eV wider than the measured ones. A uranyl group also absorbs light from about 2.5 eV (Skrodzki et al., 2018, Sci. Rep. 8, 11629), by an excitation within the group, which a band gap leaves out.", "The values leave out spin–orbit coupling, which takes the crystal's gap from 2.40 to 2.04 eV, and can move both band edges."]}, "run_times": {"this_property": ["The learned potential PET-OMat, first guess at the structure, which DFT may not use (14 atoms): 13 s on 4 vCPUs (Intel Xeon).", "The learned potential PET-OMat, screening and relaxations of candidate slabs, 3 runs (at most 128 atoms): from 2.2 min (1 face) to 9.1 min (13 faces) on 16 vCPUs (AMD EPYC), summing to 16 min.", "r²SCAN+rVV10 relaxation in a fixed cell, 8 runs (cell with vacuum): from 13 s (28 atoms, 8 k-points, 6 steps) to 80 s (56 atoms, 6 k-points, 9 steps) on 16 vCPUs, summing to 6.5 min.", "r²SCAN+rVV10 single point, 11 runs (cell with vacuum): from 14 s (56 atoms, 4 k-points) to 55 s (84 atoms, 12 k-points) on 16 vCPUs, summing to 6.3 min.", "r²SCAN+rVV10 single point, 4 runs: from 7 s (14 atoms, 75 k-points) to 14 s (28 atoms, 6 k-points, cell with vacuum) on 4 vCPUs (AMD EPYC), summing to 40 s.", "r²SCAN+rVV10 single point with band energies, 4 runs (cell with vacuum): from 51 s (42 atoms, 15 k-points, bands at 21 k-points) to 1.8 min (84 atoms, 12 k-points, bands at 14 k-points) on 16 vCPUs (Intel Xeon), summing to 6.0 min.", "r²SCAN+rVV10 single point with band energies, 2 runs (14 atoms, bands at 1 k-point): 6 s (40 k-points) and 7 s (48 k-points) on 4 vCPUs (AMD EPYC).", "HSE06 single point with band energies (14 atoms, 48 k-points, bands at 1 k-point): 67 s on 16 vCPUs (AMD EPYC).", "HSE06 single point, 4 runs (cell with vacuum): from 2.6 min (28 atoms, 6 k-points) to 2.1 h (56 atoms, 4 k-points) on 16 vCPUs, summing to 4.8 h.", "Together these used 86 vCPU-hours.", "These runs were for 4 cuts of its faces together."]}}